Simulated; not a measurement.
{"formula": "BeZnGe2As4", "space_group": "I-42m", "property": "dielectric response", "method": {"name": "r²SCAN perturbation theory, at 0 K", "program": "dft", "known_error": "In our tests against measurements, in r²SCAN, electronic permittivities were typically 5% off (81 crystals)."}, "caution": "Some of these results are doubtful; see the notes after them.", "structure": {"cell": {"a": 5.536, "c": 10.987}, "sites": [["Be", "2a", 0, 0, 0], ["Zn", "2b", 0, 0, 0.5], ["Ge", "4d", 0, 0.5, 0.25], ["As", "8i", 0.2367, 0.2367, 0.1157]], "relaxed_in": "r²SCAN", "starting_structure": "a calculated one from the Alexandria database"}, "values": {"static_permittivity": null, "electronic_permittivity": null, "ionic_permittivity": null, "refractive_index": null, "principal_refractive_indices": null, "birefringence": null, "reflectance_below_the_gap": null, "electronic_polarisability_Å3_per_formula_unit": null, "static_permittivity_tensor": null, "electronic_permittivity_tensor": null, "born_charges_e": null, "infrared_active_frequencies_cm-1": null, "permittivity_that_each_adds": null, "other_optical_frequencies_cm-1": null, "highest_polar_longitudinal_frequency_cm-1": null}, "ground_state": {"method": "r²SCAN", "program": "dft", "energy_above_hull_meV_per_atom": 15, "magnetic_order": "none"}, "notes_on_the_results": {"notes": ["The k-mesh may be coarse for the vibrations. It wasn't refined further, since a small error in their forces would change the static permittivity by under 4%.", "The numbers that follow are only as calculated, and are too unsure to count as results. In r²SCAN the gap is only 0.09 eV, under our limit of 0.1 eV, below which the response to a field may not be converged.", "Electronic permittivity ε∞, with the ions held: 13.68 in the plane of a and b and 13.60 along c, with a mean of 13.65. Well below the gap and above the vibrations, the mean gives a refractive index of 3.695, and the birefringence is 0.011, with the lower index for a field along c. The least direct gap is only 0.35 eV in r²SCAN, whose gaps are usually too narrow, so the electronic permittivity and the figures that follow from it may be too large. In our tests r²SCAN's ε∞ was 7% above measurement in GaAs, but 29% in Cu₂O, whose band edge has d states.", "Born charges in e, as means over directions: Be +0.94, Zn +1.48, Ge +1.92, As −1.57 (principal values −1.77, −1.68 and −1.26).", "Static permittivity, with the ions free and the cell held: 14.9 in the plane of a and b and 15.0 along c, with a mean of 14.9. Of the 1.26 that the ions add to the mean permittivity, 0.55 comes from the vibration at 258 cm⁻¹ (kinetic energy 49% As and 47% Ge), 0.26 from that at 291 cm⁻¹ (68% Ge and 32% As) and 0.11 from that at 120 cm⁻¹ (55% Zn and 39% As). The polar vibrations' mean frequency, weighted by what each adds and taken over inverse squares, is 220 cm⁻¹.", "Optical vibrations at Γ, without the longitudinal shift, in cm⁻¹: 87* (×2), 113, 120*, 137* (×2), 192, 202, 223* (×2), 224, 238*, 248* (×2), 258* (×2), 263, 291*, 490*, 522* (×2). Those marked * are infrared-active. The lowest optical vibration's kinetic energy is 49% As, 29% Zn and 21% Ge, and the highest one's 93% Be. With the field that a long polar wave brings, the highest frequency in any direction is 525 cm⁻¹.", "The remaining notes are on the crystal's structure and ground state.", "In r²SCAN, a gap as narrow as this crystal's is often half the real one, or less."]}, "run_times": {"this_property": ["r²SCAN DFPT Γ-point phonons, permittivity and Born charges with their ground state (8 atoms, 245 k-points, further k-points of its own for the field's response): 76 s on 16 vCPUs (AMD EPYC)."]}}